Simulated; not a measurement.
{"formula": "LiTaO3", "space_group": "R3c", "property": "the gap and the moments in a hybrid functional", "method": {"name": "a hybrid functional, starting from the crystal as relaxed in r²SCAN", "program": "dft", "settings": {"hybrid": "B3LYP"}, "run_in": "B3LYP", "as_run": ["The DFT code calculated the crystal as relaxed in r²SCAN, with no atom moved, in B3LYP, which has 20% exact exchange at every range, with parameters fitted to molecules."], "in_general": "Bands and any moments are made self-consistent in the hybrid from the ground state's magnetic order, with atoms held and without spin–orbit coupling. The less a crystal screens, the more exact exchange it needs. In our tests against 125 nonmagnetic solids' measured gaps, HSE06 was mostly nearer where PBE0 gave under 5 eV, which averaged 0.5 too wide. PBE0 was nearer above. Beyond 6.5 eV both fell short. The DFT code gives the levels and the moments, and our own scripts find the band edges among them."}, "notes": ["The DFT code calculated the crystal as relaxed in r²SCAN, with no atom moved, in B3LYP, which has 20% exact exchange at every range, with parameters fitted to molecules."], "values": {"band_gap_by_B3LYP_in_eV": 5.73}, "structure": {"cell": {"a": 5.136, "c": 13.8}, "sites": [["Li", "6a", 0, 0, 0], ["Ta", "6a", 0, 0, 0.2168], ["O", "18b", 0.0471, 0.3437, 0.2856]], "relaxed_in": "r²SCAN", "starting_structure": "a measured one from the Crystallography Open Database"}, "notes_on_the_results": {"notes": ["Band gap (B3LYP): 5.73 eV, indirect, from a point near k = (0.01, 0.03, 0.47) to Γ. At their nearest, the two edges' k-points lie 0.22 Å⁻¹ apart. The least direct gap is 5.75 eV, at Γ. r²SCAN's own gap is 4.36 eV, and its least direct gap is 4.39 eV. Here k is in the reciprocal axes of the conventional cell."]}, "run_times": {"this_calculation": ["B3LYP single point with band energies (10 atoms, 4×4×4 k-mesh, bands at 3 k-points): 9 s on 16 vCPUs (AMD EPYC)."]}}